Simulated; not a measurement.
{"formula": "In2GaF5", "space_group": "I4mm", "property": "effective masses", "method": {"name": "r²SCAN+rVV10 without spin–orbit coupling or phonons, as the bare bands' conductivity masses, averaged over each edge's carriers at 300 K", "program": "The DFT code and BoltzTraP2 26.3.1", "known_error": "In our tests against HSE06 with spin–orbit coupling, r²SCAN's mean masses were 8% off for the electrons of 12 semiconductors and 13% off for the holes of nine, which were mostly too light."}, "notes": ["A carrier's mass is the harmonic mean over directions.", "The distance to the next band is the least at one k-point, among the states within 0.1 eV of the edge.", "Coordinates of k are in the reciprocal axes of the conventional cell.", "The remaining notes are on the crystal's structure and ground state.", "The gap of a halide in r²SCAN+rVV10 is typically 25 to 35% too narrow, by our tests."], "caution": "The crystal's structure or ground state is in some doubt; see the notes after the results.", "structure": {"cell": {"a": 5.852, "c": 8.836}, "sites": [["In", "4b", 0, 0.5, 0], ["Ga", "2a", 0, 0, 0.2232], ["F", "2a", 0, 0, 0.4259], ["F", "8c", 0.2166, 0.2166, 0.1638]], "relaxed_in": "r²SCAN+rVV10", "starting_structure": "a calculated one from the Alexandria database"}, "values": {"electron_mass_mₑ": 0.6, "electron_masses_by_direction_mₑ": {"in the ab plane": 0.46, "along c": 1.6}, "electron_density_of_states_mass_mₑ": 1.2, "effective_density_of_conduction_states_at_300_K_per_cm3": 3.2e+19, "conduction_bottom_at": "zone-boundary point k = (0.5, 0.5, 0)", "distance_to_the_next_conduction_band_eV": 1.21, "hole_mass_mₑ": 1.5, "hole_masses_by_direction_mₑ": {"in the ab plane": 1.3, "along c": 2.1}, "hole_density_of_states_mass_mₑ": 1.5, "effective_density_of_valence_states_at_300_K_per_cm3": 4.5e+19, "valence_top_at": "zone-boundary point k = (0, 0, 1)", "distance_to_the_next_valence_band_eV": 0.58}, "ground_state": {"method": "r²SCAN+rVV10", "program": "dft", "energy_above_hull_meV_per_atom": 122, "magnetic_order": "none"}, "notes_on_the_results": {"notes": ["The remaining notes are on the crystal's structure and ground state.", "Another structure of this formula, one from Alexandria in space group C2/c, lies 86 meV per atom below the crystal."]}, "run_times": {"this_property": ["r²SCAN+rVV10 single point with band energies (8 atoms, 75 k-points, bands at 40 k-points): 9 s on 4 vCPUs (AMD EPYC).", "r²SCAN+rVV10 single point with band energies, 5 runs (8 atoms, 75 k-points): from 7 s (bands at 188 k-points) to 11 s (bands at 320 k-points) on 16 vCPUs (AMD EPYC), summing to 49 s.", "BoltzTraP2, band interpolation and Boltzmann transport (8 atoms, 3 bands, 641 irreducible k-points): 34 s on 4 vCPUs (AMD EPYC).", "Together these used 16 vCPU-minutes."]}}